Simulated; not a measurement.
{"formula": "GaTi3N2", "space_group": "P6_3/mmc", "property": "dilute substitutional solute", "of": {"solute": "Bi"}, "method": {"name": "r²SCAN supercell, relaxed in a fixed cell and corrected for its strain", "program": "dft", "known_error": "In pure non-magnetic metals, plain r²SCAN missed 22 measured heats of solution by 0.13 eV on average and up to 0.5, 32 changes of volume by 0.6 Å³ and up to 3.8, with transition metals' the worst, and 18 bindings with a vacancy by 0.07 eV and up to 0.2, and all three heats at saturation were 0.3 to 0.7 eV too high; no compound was checked."}, "notes": ["One atom of Bi took the place of one of Ga or Ti or N in a supercell of 108 atoms that repeats every 9.0 Å, and the atoms were relaxed in the fixed cell. Each of four unlike sites was calculated.", "An element's sites are numbered in the order in which the structure lists them."], "values": {"replaces": "Ga", "heat_of_solution_from_its_element_eV": 0.56, "chemical_potential_of_the_replaced_atom_for_that_heat_from_its_element_eV": -0.75, "heat_of_solution_at_saturation_eV": 0.56, "change_of_volume_Å3_per_solute_atom": 6.0}, "structure": {"cell": {"a": 2.998, "c": 18.118}, "sites": [["Ga", "2b", 0, 0, 0.25], ["Ti", "2a", 0, 0, 0], ["Ti", "4f", "1/3", "2/3", 0.1308], ["N", "4f", "1/3", "2/3", 0.5687]], "relaxed_in": "r²SCAN", "starting_structure": "a calculated one from the Open Quantum Materials Database"}, "ground_state": {"method": "r²SCAN", "program": "dft", "energy_above_hull_meV_per_atom": 21, "magnetic_order": "none"}, "notes_on_the_results": {"notes": ["Its heat of solution on Ga is 0.56 eV, counted from rhombohedral Bi (space group R-3m). By these energies the host lies above a mixture of other phases, and so can't grow in equilibrium. The conditions that those would set stand in for its growth, and of them the one that favours the solute most is taken, with a chemical potential, counted from the element at 0 K, of −0.75 eV for Ga, in equilibrium with solid Ti₂GaN from the Materials Project, solid GaTi₄N₃ (structure by analogy) and solid Ti₆N₅ from Alexandria. The heat would be 3.72 eV on Ti2, 8.03 eV on N and 9.05 eV on Ti1, in the growth that favours each. So those differences needn't be site preferences. The Bi prefers the site of Ga to that of Ti2 by 3.78 eV where the host is grown poorest in Ga or N, and the site of Ga to that of Ti2 by 2.52 eV where it is poorest in Ti. None of the compounds of Bi that were calculated would form first in that growth, so the heat at saturation is the same. The higher the heat at saturation, the less dissolves. The host lies 21 meV per atom above its competing phases of other formulas, and is taken as level with them for the chemical potentials, which is a convention: setting them by the host and some of those phases could move a heat by many times that much.", "With the Bi on Ga, relaxing moves the nearest atoms: 6 Ti by 0.05 Å outwards; 6 Ga by 0.11 Å outwards. The Bi stays on the site, and as nearest neighbours has 6 Ti at 2.82 Å and 6 Ga at 3.11 Å. By the cell's stress and the host's bulk modulus, each atom of Bi would swell the crystal by 6.0 Å³, or 51% of a mean atom's volume. For the fixed cell's strain, 0.01 eV has been taken off its energy there. This state has no moments, and no run started with one on the solute.", "On Ti2 the Bi would change the volume by +10.6 Å³, ends 0.97 Å off the site, and has 3 Ga at 2.66 Å, 3 N at 2.87 Å and 6 Ti at 3.14 Å. On N it would change the volume by +26.3 Å³, and has 6 Ti at 2.42 to 2.56 Å. On Ti1 it would change the volume by +16.0 Å³, and has 6 N at 2.32 Å.", "No site between the atoms was calculated. Each cell was relaxed again after the Bi had been pushed 0.3 Å off its place, so that no symmetry could hold it. That gained no more than 0.02 eV. A lower form may still have been missed. Zero-point motion and the entropy of vibrations are left out."]}, "run_times": {"this_property": ["Choice of a supercell: 2 s on 16 vCPUs (AMD EPYC).", "r²SCAN single point, 3 runs (12 atoms, 1,764 k-points): 14 to 35 s each on 4 vCPUs, summing to 65 s.", "r²SCAN single point, 8 runs (108 atoms): from 1.7 min (18 k-points, spin-polarised) to 8.5 min (196 k-points) on 16 vCPUs (Intel Xeon), summing to 35 min.", "r²SCAN relaxation in a fixed cell, 12 runs (108 atoms, 18 k-points): from 49 s to 5.0 min (both of those: 5 steps) on 16 vCPUs (Intel Xeon), summing to 37 min.", "Together these used 19 vCPU-hours.", "Its runs, timed or not, include those on the perfect crystal, but not any shared ones behind its elements' energies and its competing phases."]}}